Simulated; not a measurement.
{"formula": "La2PdIn", "space_group": "P4/mmm", "property": "orbital make-up of the electronic states", "method": {"name": "r²SCAN, with Löwdin's projections of the states", "program": "our DFT code", "known_error": "In our tests on 61 crystals, our DFT code and VASP agreed within 0.05 eV on a centre and 1 point on a share nine times in ten, but another choice of orbitals often changes a share by 10 to 60% of itself, and typically moves a centre by 0.1 eV, or by 0.3 for an early metal's d and 0.7 for a metal's p."}, "notes": ["Our DFT code projects the states on free atoms' orbitals, made orthogonal by Löwdin's method, and our own script averages over energy, so counts and shares are approximate.", "A shell's centre is the mean energy of the middle 80% of its filled states, over all its element's atoms, and its marks are the means around their 10% and 90% points. Its count includes its share of the bonds, so a formally empty shell has one too.", "Energies are from the Fermi level, and states are counted down to −12 eV, or −17 for La 5d, In 5s and In 5p. A shell may have gaps between its marks, so its centre is a mean and needn't be a level. Weight in a distant band can pull a mark far out, and the centre too.", "Densities of states are of both spins, and are converged to about 5%, except beside narrow peaks and in dips. Those at the Fermi level are averaged over about 0.1 eV, so beside a steep edge they take in its tail.", "The rest of the states lies in shells that aren't named, such as most elements' outer s, or in no orbital, as between the atoms. Most metals' empty p shells aren't projected on, so their neighbours' counts and shares take in part of that weight.", "The d shell of La is wide enough to take in part of the neighbours' states, so its weight in the filled states and at the Fermi level can be too high.", "The f shell of La is empty in the free atom, so its count is mixed in from other states, and its weight in the filled states and at the Fermi level depends much on the projection.", "These states are calculated without spin–orbit coupling, which would split In 5p."], "values": {"filled_shells": {"La 5d": {"electrons_per_atom": 2.1, "centre_eV": -1.95, "lower_mark_eV": -4.5, "upper_mark_eV": -0.3}, "La 4f": {"electrons_per_atom": 0.2, "centre_eV": -1.6, "lower_mark_eV": -3.6, "upper_mark_eV": -0.2}, "Pd 4d": {"electrons_per_atom": 9.2, "centre_eV": -3.23, "lower_mark_eV": -3.7, "upper_mark_eV": -2.5}, "In 5s": {"electrons_per_atom": 1.2, "centre_eV": -5.26, "lower_mark_eV": -6.4, "upper_mark_eV": -3.0}, "In 5p": {"electrons_per_atom": 2.0, "centre_eV": -1.42, "lower_mark_eV": -4.1, "upper_mark_eV": -0.4}}, "states_at_the_fermi_level_per_eV_per_atom": 0.76, "mean_states_per_eV_per_atom_in_ranges_from_the_fermi_level": {"−1.5 to 0 eV": 0.68, "−0.3 to 0 eV": 0.66, "0 to 0.3 eV": 0.72, "0 to 1.5 eV": 1.14}, "shares_at_the_fermi_level_percent": {"La 5d": 63, "In 5p": 16, "La 4f": 6, "Pd 4d": 4, "In 5s": 1, "the rest": 9}, "states_at_the_fermi_level_per_eV_per_atom_of_its_element": {"La 5d": 0.96, "La 4f": 0.096, "Pd 4d": 0.12, "In 5s": 0.034, "In 5p": 0.48}}, "structure": {"cell": {"a": 3.705, "c": 8.084}, "sites": [["La", "2g", 0, 0, 0.2212], ["Pd", "1c", 0.5, 0.5, 0], ["In", "1d", 0.5, 0.5, 0.5]], "relaxed_in": "r²SCAN", "starting_structure": "a calculated one from the Alexandria database"}, "ground_state": {"method": "r²SCAN", "program": "our DFT code", "energy_above_hull_meV_per_atom": 68, "magnetic_order": "none"}, "notes_on_the_results": {"notes": ["Within 1.5 eV of the Fermi level the density of states, per eV and atom and averaged over about 0.1 eV, is highest (2.32) at +1.45 eV. Within 1.5 eV of the Fermi level it is lowest (0.53) at −0.95 eV."]}, "run_times": {"this_property": ["Our DFT code, r²SCAN single point with density of states (4 atoms, 500 k-points, 2,592-point k-mesh for the density of states): 25 s on 4 vCPUs (AMD EPYC)."]}}